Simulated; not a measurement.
{"formula": "Mg2ZnO3", "space_group": "Cmc2_1", "property": "piezoelectric response", "method": {"name": "r²SCAN, from the Berry phases and stresses of strained cells, the Born charges and the vibrations at Γ, at 0 K", "program": "dft", "known_error": "In our tests of r²SCAN on three crystals like wurtzite, d₃₃ was 2 to 20% from the measured one, and a soft crystal's coefficients, or those whose electrons' and atoms' parts largely cancel, can be much further off."}, "notes": ["The coefficients are the independent ones of one domain, in Voigt's notation, with x along a and y in the plane of a and b. e is for a held strain, and d for a free crystal. Both change sign in the inverted crystal.", "The remaining notes are on the crystal's structure and ground state.", "The gap in r²SCAN is typically 20 to 30% too narrow, by our tests."], "caution": "The crystal's structure or ground state is in some doubt; see the notes after the results.", "structure": {"cell": {"a": 9.781, "b": 5.645, "c": 5.131}, "sites": [["Mg", "8b", 0.1663, 0.168, 0], ["Zn", "4a", 0, 0.3324, 0.4979], ["O", "4a", 0, 0.3329, 0.8865], ["O", "8b", 0.1677, 0.1648, 0.3856]], "relaxed_in": "r²SCAN", "starting_structure": "a calculated one from the Alexandria database"}, "values": {"largest_longitudinal_e_C_per_m2": 1.53, "largest_longitudinal_d_pC_per_N": 18.1, "largest_shear_d_pC_per_N": 21.7, "size_of_hydrostatic_d_pC_per_N": 2.4, "largest_longitudinal_g_mV_m_per_N": 176, "largest_thickness_coupling_k2_percent": 17.5, "largest_shear_thickness_coupling_k2_percent": 24.6, "largest_clamped_film_e31f_C_per_m2": 1.55, "largest_harvesting_figure_GPa": 30.6, "e_C_per_m2": {"e15": -0.43, "e24": -0.44, "e31": -0.64, "e32": -0.65, "e33": 1.53}, "d_pC_per_N": {"d15": -8.6, "d24": -8.4, "d31": -7.8, "d32": -7.9, "d33": 18.1}, "elastic_constants_GPa": {"C11": 204, "C12": 111, "C13": 100, "C22": 203, "C23": 100, "C33": 172, "C44": 52.0, "C55": 50.4, "C66": 46.1}}, "ground_state": {"method": "r²SCAN", "program": "dft", "energy_above_hull_meV_per_atom": 72, "magnetic_order": "none"}, "notes_on_the_results": {"notes": ["The longitudinal e is largest in size along c, at +1.53 C/m². Of that, −0.30 comes from the electrons with the atoms held, and +1.83 from the atoms' shifts, to which the vibration at 422 cm⁻¹ (72% O and 23% Mg, by kinetic energy) gives +1.15.", "A plate's most nearly longitudinal thickness vibration has a coupling k² of up to 17.5%, with the plate's normal along c. Along it, the static permittivity with the cell held is 7.3, and the stiffness against stretching is 172 GPa. A shear thickness vibration's k² is up to 24.6%, with the normal along (x, y, z) = (0.00, 0.57, 0.82). Its motion is along (x, y, z) = (0.00, 0.81, −0.59), with an e of 0.94 C/m² in size and a stiffness at zero field of 44.3 GPa. The static permittivity along that normal is 6.9.", "In a film that its substrate holds in the plane, the transverse coefficient e₃₁,f, which is the charge on its faces for a stretch in the plane, is up to 1.55 C/m² in size, with the film's normal along c. With that normal, e₃₁,f is −1.55 C/m² for a stretch along (x, y, z) = (0.00, 1.00, 0.00), against −1.54 for one across that. Of the −1.55, +0.35 comes from the electrons with the atoms held, and −1.90 from the atoms' shifts, to which the vibration at 422 cm⁻¹ (72% O and 23% Mg, by kinetic energy) gives −1.28. The harvesting figure e₃₁,f²/ε is up to 30.6 GPa, with the normal along c, where the film's relative permittivity is 8.8.", "In size, the largest longitudinal d is 18.1 pC/N, along c. The largest voltage coefficient g of a plate with electrodes on its faces, which is d over the free crystal's permittivity, both along its normal, is 176 mV m/N, along c. The largest shear coefficient of any cut is 21.7 pC/N in size, with the field along (x, y, z) = (0.00, 0.54, 0.84), and the shear in a plane that contains the field. The hydrostatic coefficient, which is the polarisation that an equal pressure on all sides gives, is 2.4 pC/N in size. For a field along the polar axis, in whichever sense gives the larger result, the least of the three principal strain coefficients is −7.9 pC/N.", "The remaining notes are on the crystal's structure and ground state.", "Another structure of this formula, one from the Materials Project in space group P-3m1, lies 38 meV per atom below the crystal."]}, "run_times": {"this_property": ["r²SCAN DFPT Γ-point phonons, permittivity and Born charges with their ground state (12 atoms, 72 k-points, further k-points of its own for the field's response): 24 s on 16 vCPUs (AMD EPYC).", "r²SCAN single point with Berry-phase polarisation, 7 runs (12 atoms, 5×5×5 k-mesh): 13 to 17 s each on 4 vCPUs (AMD EPYC), summing to 1.7 min.", "Together these used 13 vCPU-minutes."]}}